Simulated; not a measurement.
{"formula": "BaMn(PO4)ClF", "space_group": "P2_1/c", "property": "electric field gradients and quadrupole couplings", "method": {"name": "r²SCAN+U (U = 1.7 eV on Mn)", "program": "dft", "known_error": "In our tests on 74 crystals, none a known magnet or with a U, 83 quadrupole couplings lay typically 10% from the measured ones, but small ones can be far off, and in four salts with nearly degenerate d orbitals Fe's Mössbauer splittings were mostly 1.6 to 3 times too large."}, "notes": ["The gradients are for atoms at rest. Vzz is the tensor's principal value of largest size. A coupling is the size of eQVzz/h, for the isotope's tabulated quadrupole moment Q (Stone, IAEA, INDC(NDS)-0833, 2021). A site's number counts its element's sites in the structure's order.", "The gradients are those of the magnetic state, whose order, uneven filling of the orbitals or slight distortion can give a site a gradient or an asymmetry that the structure's symmetry forbids. Where it makes a site's atoms differ, the largest is given. An NQR line leaves out the hyperfine field of that order, which would split it.", "The remaining notes are on the crystal's structure and ground state.", "In our tests on oxides, the gap in r²SCAN with a U missed measured ones by 0.5 eV on average, and was about as often too wide as too narrow.", "r²SCAN+U can choose the wrong magnetic order, or give one to a crystal that really has none."], "caution": "The crystal's structure or ground state is in some doubt; see the notes after the results.", "values": {"sites": {"Ba": {"Vzz_1e21_V_per_m2": 7.11, "asymmetry": 0.63, "isotope": "137Ba", "quadrupole_coupling_size_MHz": 40.6, "highest_NQR_line_MHz": 21.6}, "Mn": {"Vzz_1e21_V_per_m2": -2.59, "asymmetry": 0.35, "isotope": "55Mn", "quadrupole_coupling_size_MHz": 20.6, "highest_NQR_line_MHz": 6.05}, "P": {"Vzz_1e21_V_per_m2": -0.79, "asymmetry": 0.66}, "O1": {"Vzz_1e21_V_per_m2": 9.51, "asymmetry": 0.77, "isotope": "17O", "quadrupole_coupling_size_MHz": 5.88, "highest_NQR_line_MHz": 1.62}, "O2": {"Vzz_1e21_V_per_m2": 9.71, "asymmetry": 0.72, "isotope": "17O", "quadrupole_coupling_size_MHz": 6.01, "highest_NQR_line_MHz": 1.66}, "O3": {"Vzz_1e21_V_per_m2": 10.6, "asymmetry": 0.39, "isotope": "17O", "quadrupole_coupling_size_MHz": 6.53, "highest_NQR_line_MHz": 1.91}, "O4": {"Vzz_1e21_V_per_m2": 10.7, "asymmetry": 0.37, "isotope": "17O", "quadrupole_coupling_size_MHz": 6.62, "highest_NQR_line_MHz": 1.94}, "Cl": {"Vzz_1e21_V_per_m2": 5.61, "asymmetry": 0.23, "Vzz_axis": "towards a neighbouring Mn", "isotope": "35Cl", "quadrupole_coupling_size_MHz": 11.1, "highest_NQR_line_MHz": 5.59}, "F": {"Vzz_1e21_V_per_m2": 3.19, "asymmetry": 0.28}}}, "structure": {"cell": {"a": 7.305, "b": 8.597, "c": 8.937, "beta": 107.42}, "sites": [["Ba", "4e", 0.0423, 0.2301, 0.3847], ["Mn", "4e", 0.3878, 0.0013, 0.7256], ["P", "4e", 0.4486, 0.7485, 0.9884], ["O", "4e", 0.3153, 0.6544, 0.3555], ["O", "4e", 0.3181, 0.6534, 0.0606], ["O", "4e", 0.4113, 0.1507, 0.8871], ["O", "4e", 0.4171, 0.1454, 0.5717], ["Cl", "4e", 0.2321, 0.0332, 0.1724], ["F", "4e", 0.0936, 0.0697, 0.6555]], "relaxed_in": "r²SCAN+U (U = 1.7 eV on Mn)", "starting_structure": "a calculated one from the Materials Project"}, "ground_state": {"method": "r²SCAN+U", "program": "dft", "energy_above_hull_meV_per_atom": 0, "magnetic_order": "antiferromagnetic"}, "notes_on_the_results": {"notes": ["By Löwdin's projections, Cl's p orbital along the axis of Vzz holds 1.82 electrons, and the two across it 1.87 each on average. These counts move charge from anions to cations, so they compare only between sites with like neighbours, and to about 0.03 electron. In our tests an imbalance of under 0.2 electron followed the gradient poorly.", "The remaining notes are on the crystal's structure and ground state.", "The electrons with a U may settle in several states, and this is the lowest that a search found in this cell."]}, "run_times": {"this_property": ["r²SCAN+U single point with electric field gradients (36 atoms, 72 k-points, spin-polarised): 1.8 min on 16 vCPUs (AMD EPYC).", "r²SCAN+U single point (36 atoms, 72 k-points, spin-polarised): 2.1 min on 16 vCPUs (AMD EPYC).", "Together these used 63 vCPU-minutes."]}}